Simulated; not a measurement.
{"formula": "C5H8O7P2S2", "space_group": "C2/c", "property": "electric field gradients and quadrupole couplings", "method": {"name": "r²SCAN+rVV10", "program": "dft", "known_error": "In our tests on 74 crystals, 83 quadrupole couplings of various elements lay typically 10% from the measured ones, and within 25% four times in five, though small ones can be far off."}, "notes": ["The gradients are for atoms at rest. Vzz is the tensor's principal value of largest size. A coupling is the size of eQVzz/h, for the isotope's tabulated quadrupole moment Q (Stone, IAEA, INDC(NDS)-0833, 2021). A site's number counts its element's sites in the structure's order.", "Our tests had no ²H. Where water or a CH₃, NH₃ or NH₄ group turns, a measured coupling is an average, and can be far smaller.", "The remaining notes are on the crystal's structure and ground state.", "In a crystal of molecules, the gap in r²SCAN+rVV10 was typically 35 to 45% narrower than by G₀W₀ in our tests."], "caution": "Some of these results are doubtful; see the notes after them.", "structure": {"cell": {"a": 14.963, "b": 8.085, "c": 8.348, "beta": 99.57}, "sites": [["C", "4e", 0, 0.1814, 0.25], ["C", "8f", 0.0376, 0.1337, 0.8073], ["C", "8f", 0.0826, 0.2853, 0.8856], ["H", "8f", 0.034, 0.3866, 0.8827], ["H", "8f", 0.1104, 0.2625, 1.0132], ["H", "8f", 0.1716, 0.4227, 0.5285], ["H", "8f", 0.2399, 0.3513, 0.274], ["P", "8f", 0.1756, 0.3612, 0.7958], ["O", "4e", 0, 0.3313, 0.25], ["O", "8f", 0.1351, 0.3832, 0.6136], ["O", "8f", 0.2118, 0.482, 0.3822], ["O", "8f", 0.2473, 0.2695, 0.184], ["S", "8f", 0.083, 0.0578, 0.3712]], "relaxed_in": "r²SCAN+rVV10", "starting_structure": "a measured one from the Crystallography Open Database"}, "values": {"sites": {"C1": {"Vzz_1e21_V_per_m2": -2.32, "asymmetry": 0.72}, "C2": {"Vzz_1e21_V_per_m2": -1.49, "asymmetry": 0.89}, "C3": {"Vzz_1e21_V_per_m2": 1.28, "asymmetry": 0.78}, "H1": {"Vzz_1e21_V_per_m2": 2.66, "asymmetry": 0.05, "isotope": "2H", "quadrupole_coupling_size_MHz": 0.184, "highest_NQR_line_MHz": 0.14}, "H2": {"Vzz_1e21_V_per_m2": 2.66, "asymmetry": 0.06, "isotope": "2H", "quadrupole_coupling_size_MHz": 0.184, "highest_NQR_line_MHz": 0.141}, "H3": {"Vzz_1e21_V_per_m2": 2.27, "asymmetry": 0.07, "isotope": "2H", "quadrupole_coupling_size_MHz": 0.157, "highest_NQR_line_MHz": 0.12}, "H4": {"Vzz_1e21_V_per_m2": 2.17, "asymmetry": 0.12, "isotope": "2H", "quadrupole_coupling_size_MHz": 0.15, "highest_NQR_line_MHz": 0.117}, "P": {"Vzz_1e21_V_per_m2": 4.05, "asymmetry": 0.74}, "O1": {"Vzz_1e21_V_per_m2": -12.5, "asymmetry": 0.31, "Vzz_axis": "at 90° to its shortest bond (to C)", "isotope": "17O", "quadrupole_coupling_size_MHz": 7.76, "highest_NQR_line_MHz": 2.28}, "O2": {"Vzz_1e21_V_per_m2": 11.8, "asymmetry": 0.62, "Vzz_axis": "at 30° to the line to its nearest atom, an H", "isotope": "17O", "quadrupole_coupling_size_MHz": 7.3, "highest_NQR_line_MHz": 2.06}, "O3": {"Vzz_1e21_V_per_m2": 8.21, "asymmetry": 0.63, "Vzz_axis": "towards a neighbouring P", "isotope": "17O", "quadrupole_coupling_size_MHz": 5.08, "highest_NQR_line_MHz": 1.43}, "O4": {"Vzz_1e21_V_per_m2": 11.4, "asymmetry": 0.54, "Vzz_axis": "at 32° to the line to its nearest atom, an H", "isotope": "17O", "quadrupole_coupling_size_MHz": 7.07, "highest_NQR_line_MHz": 2.02}, "S": {"Vzz_1e21_V_per_m2": 17.1, "asymmetry": 0.87, "isotope": "33S", "quadrupole_coupling_size_MHz": 28.6, "highest_NQR_line_MHz": 16.0}}}, "ground_state": {"method": "r²SCAN+rVV10", "program": "dft", "energy_above_hull_meV_per_atom": 113, "magnetic_order": "none"}, "notes_on_the_results": {"notes": ["By Löwdin's projections, O1's p orbital along the axis of Vzz holds 1.76 electrons, and the two across it 1.48 each on average; O2's p orbital along the axis of Vzz holds 1.47 electrons, and the two across it 1.81 each on average; O4's p orbital along the axis of Vzz holds 1.47 electrons, and the two across it 1.81 each on average. These counts move charge from anions to cations, so they compare only between sites with like neighbours, and to about 0.03 electron. In our tests such counts followed large changes of a gradient, but not always those of about 10%.", "Where the asymmetry is near 1, Vzz's sign and axis say little."]}, "run_times": {"this_property": ["r²SCAN+rVV10 single point with electric field gradients (48 atoms, 90 k-points): 15 s on 16 vCPUs (AMD EPYC).", "r²SCAN+rVV10 single point (48 atoms, 90 k-points): 24 s on 16 vCPUs (AMD EPYC).", "Together these used 10 vCPU-minutes."]}}